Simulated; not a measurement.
{"series": "Me-amd* → CH3CNCH3* + CH3N* (Me-amd is N,N'-dimethylacetamidinate, C4H9N2), on the clean faces of conductors", "what_changes": "the face", "about": "These values are gathered from the members' own records, and the series may have further members that aren't given here. A pair of members is compared in the methods that have both. The methods disagree on it if two put it in opposite orders, each by more than any stated margin, and it's otherwise too close to tell if one is within that margin. Signs are counted likewise. A percentage is null where the mean size is within the margin. Agreement between methods doesn't show that they're right.", "quantities": [{"quantity": "the reaction's energy, in eV", "methods_and_checks": ["Plane-wave PAW DFT. rev-vdW-DF2 made the structures and vibrations, from starts that learned potentials proposed, and r²SCAN+rVV10, optB88-vdW and RPBE are single points on those structures. optB88-vdW is close kin to rev-vdW-DF2, so their agreement shows little, and RPBE has no dispersion, so it binds large fragments too weakly. A star marks what is adsorbed. Each fragment is alone in its cell on a clean face, where a film that grows is crowded and rough. Energies are electronic, with no zero-point energy unless they say so. Against 9 binding energies of H, O and small molecules on Ru, Rh and Ir, derived from measurements, the mean absolute error was 0.33 eV (29% of the mean size) in rev-vdW-DF2, 0.49 (43%) in r²SCAN+rVV10, 0.33 (29%) in optB88-vdW and 0.29 (25%) in RPBE. In rev-vdW-DF2, all of them were too strong. RPBE's error is mostly that of NH₃ and two alkanes, which it binds too weakly or not at all. In rev-vdW-DF2, 7 differences between them of over 0.2 eV (0.61 on average) were 25% off, and 100% had the right sign. So rev-vdW-DF2 missed our pass mark (0.2 eV and 25%, with differences under 50% off and 85% right in sign). Trends between faces are barely tested. No measured case had a halogen, a precursor or a large ligand, or was on Mo or a compound."], "members": [{"member": "Al₃Sc(111)", "rev-vdW-DF2": -0.94, "r²SCAN+rVV10": -1.03, "optB88-vdW": -0.98, "RPBE": -1.03}, {"member": "CoSi₂(110)", "rev-vdW-DF2": -0.64, "r²SCAN+rVV10": -0.71, "optB88-vdW": -0.73, "RPBE": -0.65}, {"member": "CsCl-type RuSi(110)", "rev-vdW-DF2": -0.03, "r²SCAN+rVV10": 0.03, "optB88-vdW": -0.03, "RPBE": 0.13}, {"member": "IrSi(011)", "rev-vdW-DF2": 0.52, "r²SCAN+rVV10": 0.46, "optB88-vdW": 0.63, "RPBE": 0.88}, {"member": "MnP-type RhSi(011)", "rev-vdW-DF2": 0.93, "r²SCAN+rVV10": 0.99, "optB88-vdW": 0.97, "RPBE": 1.15}, {"member": "NiAl(100)", "rev-vdW-DF2": -0.27, "r²SCAN+rVV10": -0.2, "optB88-vdW": -0.37, "RPBE": -0.44}, {"member": "NiSi(111)", "rev-vdW-DF2": -0.45, "r²SCAN+rVV10": -0.49, "optB88-vdW": -0.49, "RPBE": -0.49}, {"member": "Ni₂Al₃(10-11)", "rev-vdW-DF2": -0.53, "r²SCAN+rVV10": -0.58, "optB88-vdW": -0.63, "RPBE": -0.17}, {"member": "RuAl(100)", "rev-vdW-DF2": 0.78, "r²SCAN+rVV10": 0.95, "optB88-vdW": 0.7, "RPBE": 0.81}, {"member": "ScSi(010)", "rev-vdW-DF2": 0.76, "r²SCAN+rVV10": 0.86, "optB88-vdW": 0.73, "RPBE": 0.98}, {"member": "η₂-CuAl(001)", "rev-vdW-DF2": 0.45, "r²SCAN+rVV10": 0.7, "optB88-vdW": 0.3, "RPBE": 0.44}, {"member": "θ-CuAl₂(001)", "rev-vdW-DF2": -0.58, "r²SCAN+rVV10": -0.67, "optB88-vdW": -0.68, "RPBE": -0.42}, {"member": "θ-CuAl₂(101)", "rev-vdW-DF2": -0.11, "r²SCAN+rVV10": -0.19, "optB88-vdW": -0.18, "RPBE": -0.02}], "agreement": {"margin": 0.05, "all methods but RPBE": {"on_each_member's_sign": {"agree": 12, "disagree": 0, "too_close_to_tell": 1}, "on_each_pair's_order": {"agree": 72, "disagree": 1, "too_close_to_tell": 5}}, "all methods": {"on_each_member's_sign": {"agree": 11, "disagree": 0, "too_close_to_tell": 2}, "on_each_pair's_order": {"agree": 66, "disagree": 6, "too_close_to_tell": 6}}, "r²SCAN+rVV10 against rev-vdW-DF2": {"on_each_member's_sign": {"agree": 12, "disagree": 0, "too_close_to_tell": 1}, "on_each_pair's_order": {"agree": 72, "disagree": 1, "too_close_to_tell": 5}, "mean_difference": 0.0177, "mean_absolute_difference_as_percent_of_the_mean_size": 17.0, "mean_absolute_difference_in_changes_between_members_as_percent_of_their_mean_size": 16.7}, "optB88-vdW against rev-vdW-DF2": {"on_each_member's_sign": {"agree": 12, "disagree": 0, "too_close_to_tell": 1}, "on_each_pair's_order": {"agree": 75, "disagree": 0, "too_close_to_tell": 3}, "mean_difference": -0.05, "mean_absolute_difference_as_percent_of_the_mean_size": 13.6, "mean_absolute_difference_in_changes_between_members_as_percent_of_their_mean_size": 10.4}, "RPBE against rev-vdW-DF2": {"on_each_member's_sign": {"agree": 11, "disagree": 0, "too_close_to_tell": 2}, "on_each_pair's_order": {"agree": 70, "disagree": 4, "too_close_to_tell": 4}, "mean_difference": 0.0985, "mean_absolute_difference_as_percent_of_the_mean_size": 27.5, "mean_absolute_difference_in_changes_between_members_as_percent_of_their_mean_size": 26.4}}}, {"quantity": "the barrier, as the rise from the reactants to the highest of them, the top and the products, in eV", "methods_and_checks": ["Plane-wave PAW DFT. rev-vdW-DF2 made the structures and vibrations, from starts that learned potentials proposed, and r²SCAN+rVV10, optB88-vdW and RPBE are single points on those structures. optB88-vdW is close kin to rev-vdW-DF2, so their agreement shows little, and RPBE has no dispersion, so it binds large fragments too weakly. A star marks what is adsorbed. Each fragment is alone in its cell on a clean face, where a film that grows is crowded and rough. Energies are electronic, with no zero-point energy unless they say so. Against 15 barriers of small molecules on Ru, Rh, Ir and NiAl, derived from measurements (three are those of functionals that match molecular beams, one of them RPBE), the mean absolute error was 0.41 eV (46% of the mean size) in rev-vdW-DF2, 0.50 (55%) in r²SCAN+rVV10, 0.35 (39%) in optB88-vdW and 0.16 (18%) in RPBE. On average rev-vdW-DF2 put the 7 from the gas 0.56 eV (77%) too low, the 5 splittings on the surface 0.29 eV (31%) too low and the 3 recombinations 0.28 eV (22%) too high. In rev-vdW-DF2, 29 differences between them of over 0.2 eV (0.87 on average) were 58% off, and 86% had the right sign. So rev-vdW-DF2 missed our pass mark (0.2 eV and 25%, with differences under 50% off and 85% right in sign). RPBE met it. Trends between faces are barely tested. No measured case had a halogen, a precursor or a large ligand, or was on Mo or a silicide."], "members": [{"member": "Al₃Sc(111)", "rev-vdW-DF2": 0.32, "r²SCAN+rVV10": 0.29, "optB88-vdW": 0.33, "RPBE": 0.35}, {"member": "CoSi₂(110)", "rev-vdW-DF2": 0.71, "r²SCAN+rVV10": 0.72, "optB88-vdW": 0.75, "RPBE": 1.02}, {"member": "CsCl-type RuSi(110)", "rev-vdW-DF2": 1.31, "r²SCAN+rVV10": 1.29, "optB88-vdW": 1.33, "RPBE": 1.72}, {"member": "IrSi(011)", "rev-vdW-DF2": 0.92, "r²SCAN+rVV10": 0.8, "optB88-vdW": 1.08, "RPBE": 1.33}, {"member": "MnP-type RhSi(011)", "rev-vdW-DF2": 1.07, "r²SCAN+rVV10": 1.1, "optB88-vdW": 1.13, "RPBE": 1.43}, {"member": "NiAl(100)", "rev-vdW-DF2": 0.28, "r²SCAN+rVV10": 0.25, "optB88-vdW": 0.26, "RPBE": 0.2}, {"member": "NiSi(111)", "rev-vdW-DF2": 0.5, "r²SCAN+rVV10": 0.49, "optB88-vdW": 0.48, "RPBE": 0.65}, {"member": "Ni₂Al₃(10-11)", "rev-vdW-DF2": 0.58, "r²SCAN+rVV10": 0.67, "optB88-vdW": 0.51, "RPBE": 0.84}, {"member": "RuAl(100)", "rev-vdW-DF2": 1.19, "r²SCAN+rVV10": 1.43, "optB88-vdW": 1.1, "RPBE": 1.4}, {"member": "ScSi(010)", "note": "The top moves an atom of the slab by 0.82 Å, so it doesn't simply lie on the face as that was cut. ", "rev-vdW-DF2": 1.65, "r²SCAN+rVV10": 1.8, "optB88-vdW": 1.56, "RPBE": 2.02}, {"member": "η₂-CuAl(001)", "rev-vdW-DF2": 1.28, "r²SCAN+rVV10": 1.46, "optB88-vdW": 1.21, "RPBE": 1.55}, {"member": "θ-CuAl₂(001)", "rev-vdW-DF2": 0.47, "r²SCAN+rVV10": 0.5, "optB88-vdW": 0.36, "RPBE": 0.72}, {"member": "θ-CuAl₂(101)", "rev-vdW-DF2": 1.09, "r²SCAN+rVV10": 1.15, "optB88-vdW": 1.05, "RPBE": 1.37}], "agreement": {"margin": 0.05, "all methods but RPBE": {"on_each_member's_sign": {"agree": 13, "disagree": 0}, "on_each_pair's_order": {"agree": 64, "disagree": 2, "too_close_to_tell": 12}}, "all methods": {"on_each_member's_sign": {"agree": 13, "disagree": 0}, "on_each_pair's_order": {"agree": 64, "disagree": 3, "too_close_to_tell": 11}}, "r²SCAN+rVV10 against rev-vdW-DF2": {"on_each_member's_sign": {"agree": 13, "disagree": 0}, "on_each_pair's_order": {"agree": 71, "disagree": 1, "too_close_to_tell": 6}, "mean_difference": 0.0446, "mean_absolute_difference_as_percent_of_the_mean_size": 8.8, "mean_absolute_difference_in_changes_between_members_as_percent_of_their_mean_size": 22.3}, "optB88-vdW against rev-vdW-DF2": {"on_each_member's_sign": {"agree": 13, "disagree": 0}, "on_each_pair's_order": {"agree": 67, "disagree": 0, "too_close_to_tell": 11}, "mean_difference": -0.0169, "mean_absolute_difference_as_percent_of_the_mean_size": 7.0, "mean_absolute_difference_in_changes_between_members_as_percent_of_their_mean_size": 16.8}, "RPBE against rev-vdW-DF2": {"on_each_member's_sign": {"agree": 13, "disagree": 0}, "on_each_pair's_order": {"agree": 71, "disagree": 0, "too_close_to_tell": 7}, "mean_difference": 0.248, "mean_absolute_difference_as_percent_of_the_mean_size": 29.8, "mean_absolute_difference_in_changes_between_members_as_percent_of_their_mean_size": 31.8}}}]}